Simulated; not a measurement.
{"formula": "Sr2MgGe2O7", "space_group": "P-42_1m", "property": "point defect", "of": {"defect": "N on O's site", "site": ["O", "2c", 0, 0.5, 0.817]}, "method": {"name": "DD-RSH-CAM supercell at one k-point, with the atoms held where r²SCAN left them after a search in PBEsol, and corrected for its size", "program": "VASP 6.6.1, with our DFT code for the band gap and the permittivities, and pydefect 0.10.1 for the correction", "known_error": "Four deep acceptors' levels were 0.4 to 1.2 eV deeper than measured."}, "notes": ["Only the nearest neighbours are listed, so longer bonds may be left out.", "The remaining notes are on the crystal's structure and ground state.", "The gap in r²SCAN is typically 20 to 30% too narrow, by our tests."], "caution": "Some of these results are doubtful; see the notes after them.", "structure": {"cell": {"a": 8.175, "c": 5.318}, "sites": [["Sr", "4e", 0.1652, 0.6652, 0.4917], ["Mg", "2a", 0, 0, 0], ["Ge", "4e", 0.3572, 0.8572, 0.0505], ["O", "2c", 0, 0.5, 0.817], ["O", "4e", 0.3615, 0.8615, 0.7261], ["O", "8f", 0.0816, 0.1783, 0.7949]], "relaxed_in": "r²SCAN", "starting_structure": "a calculated one from the Materials Project"}, "values": {"host_band_gap_eV": 7.74, "stable_charges": null, "transition_levels": [{"charges": "+3/+2", "above_valence_band_eV": 1.04, "below_conduction_band_eV": 6.7}, {"charges": "+2/0", "above_valence_band_eV": null, "below_conduction_band_eV": null}, {"charges": "0/-1", "above_valence_band_eV": 4.05, "below_conduction_band_eV": 3.69}]}, "ground_state": {"method": "r²SCAN", "program": "our DFT code", "energy_above_hull_meV_per_atom": 0, "magnetic_order": "none"}, "notes_on_the_results": {"notes": ["Charges from +3 to −1 were calculated, in a supercell of 48 atoms whose images lie 9.8 Å apart. There, at one mean-value k-point, away from Γ, VASP relaxed 20 defect structures with PBEsol, and then, with r²SCAN, the best at each charge that the defect held. A relaxation stops, often at its first step in the second functional, once it is predicted to gain under 4 meV more in the first or 8 meV in the second, and that gain is counted. One that runs out of steps may have up to 50 meV left. The size correction (after Kumagai and Oba) uses a static permittivity of 7.1 to 9.6 by axis. Of three sites it is on the one that is lowest at a charge of −1, by 0.68 and 0.82 eV in PBEsol. Its other charges were started only there, and on another site its levels may differ.", "VASP then ran DD-RSH-CAM on five of the defect's structures and on the perfect cell, with the atoms held. Those are the states that were stable in r²SCAN or might become so, and the hybrid hasn't tested any other charge. The valence-band top is the perfect cell's highest level, moved by r²SCAN's step from its k-point to the true top, and the gap of 7.7 eV is DD-RSH-CAM's by our DFT code. DD-RSH-CAM's share of exact exchange falls from 100% at short range to 34% at long range, which is the inverse of the crystal's electronic permittivity, and is half way between at 0.3 Å.", "The study in r²SCAN has these doubts. The closed shell at a charge of +1 came out unstable beside a stable open one, from whose structure it wasn't started. So a lower form or spin of it may have been missed, and its energy and levels aren't settled. The hybrid ran only on its structures, so a level beside a charge of +1 isn't settled here either.", "As the Fermi level rises through the gap, the defect's charge seems to go from +3 to +2, then 0, then −1. (+3/+2) lies 1.04 eV above the valence-band top and 6.70 eV below the conduction-band bottom. (+2/0) isn't settled, and came out 2.77 eV above the valence-band top and 4.96 eV below the conduction-band bottom. It takes more than one electron at once (negative U), and there the charge +1 lies 0.39 eV higher. (0/−1) lies 4.05 eV above the valence-band top and 3.69 eV below the conduction-band bottom.", "Counting from the valence-band top, the study from r²SCAN's energies, in HSE06's gap of 5.5 eV, has (+3/+2) at 0.04 eV; (+2/0) at 1.21 eV; (0/−1) at 2.41 eV. That puts (+3/+2) 5.45 eV, (+2/0) 4.28 eV and (0/−1) 3.08 eV below HSE06's conduction-band bottom. Not all of that study's levels are settled.", "At a charge of −1, it has 2 Ge at 1.77 Å and 2 Sr at 2.51 Å, where O had 2 Ge at 1.79 Å and 2 Sr at 2.58 Å. At a charge of 0, with one unpaired electron and 77% of the atoms' spin on one N, it has 2 Ge at 1.84 Å and 2 Sr at 2.61 Å, where O had 2 Ge at 1.79 Å and 2 Sr at 2.58 Å. At a charge of +2, with one unpaired electron and 90% of the atoms' spin on one N and one O, it has 1 O at 1.33 Å, 2 Ge at 1.89 to 1.98 Å and 1 Sr at 2.77 Å, where O had 2 Ge at 1.79 Å and 2 Sr at 2.58 Å (of which 1 Sr is now 3.18 Å away), and lies 0.6 Å off the site, and one O atom has moved 1.4 Å towards the defect's site. At a charge of +3, it has 1 O at 1.25 Å and 1 Ge at 1.96 Å, where O had 2 Ge at 1.79 Å and 2 Sr at 2.58 Å (of which 2 Sr are now 3.05 to 3.33 Å away and 1 Ge is now 2.02 Å away), and lies 0.7 Å off the site, and one O atom has moved 1.5 Å towards the defect's site.", "At a charge of +3, DD-RSH-CAM leaves a force of 3.3 eV/Å, net of any in the perfect cell, on an atom, so that state might gain up to some tenths of an eV by relaxing.", "At a charge of −1 at least one starting structure didn't settle, or rearranged the whole cell, and is left out.", "In the study in r²SCAN, the last hole at a charge of +3 is bound hardly more deeply, if at all, than one that traps itself in the perfect crystal, which gains 1.09 eV with its self-interaction avoided. So it may belong or pass to the host, and that charge may not be stable. In our tests on nine oxides of Zn, Cd or main-group metals, DD-RSH-CAM's gap was always wider than the measured one, by 0.7 eV on average. So this gap may be too wide, and levels may lie nearer one edge or both than is given."]}, "run_times": {"this_property": ["Our DFT code, r²SCAN DFPT permittivity and Born charges with their ground state (24 atoms, 24 k-points, further k-points of its own for the field's response): 29 s on 16 vCPUs (AMD EPYC).", "Our DFT code, RPA@r²SCAN dielectric matrix at one q-point with its ground state (24 atoms, 2 k-points, 1,483 empty bands, 150 eV screening cutoff): 46 s on 16 vCPUs (AMD EPYC).", "Our DFT code, DD-RSH-CAM single point (24 atoms, 16 k-points): 61 s on 16 vCPUs (AMD EPYC).", "Our DFT code, DD-RSH-CAM's screened stand-in single point with band energies (24 atoms, 16 k-points, bands at 2 k-points): 69 s on 16 vCPUs (AMD EPYC).", "Our DFT code, r²SCAN single point (24 atoms, 24 k-points): 16 s on 4 vCPUs (AMD EPYC).", "Our DFT code, HSE06 single point with band energies (24 atoms, 16 k-points, bands at 2 k-points): 69 s on 16 vCPUs (AMD EPYC).", "Our DFT code, r²SCAN single point with band energies (24 atoms, 54 k-points, bands at 4 k-points): 33 s on 4 vCPUs (AMD EPYC).", "Our DFT code, r²SCAN DFPT Γ-point phonons, permittivity and Born charges with their ground state (24 atoms, 24 k-points, further k-points of its own for the field's response): 78 s on 16 vCPUs (AMD EPYC).", "pydefect, finite-size charge corrections, 25 runs: 2 to 3 s each on 4 vCPUs (AMD EPYC), summing to 60 s.", "Its runs, timed or not, include those on the perfect crystal, and the semilocal search for the defect's structures."]}}